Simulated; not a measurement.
{"formula": "TaV3C2As2", "space_group": "P3m1", "property": "relaxed structure and formation energy", "method": {"name": "r²SCAN", "program": "dft", "known_error": "On compounds other than oxides and halides in our tests, it missed measured formation enthalpies by 0.06 eV per atom and volumes by 1.6% on average. Its competing phases and elements may have used any of our builds. Put on one zero, their energies agreed within 0.13 meV per atom in nine of ten, but about one magnetic run in fifty ended in another state."}, "notes": ["A learned potential took the relaxation's first steps, and DFT finished it. No distortion of lower symmetry was looked for, except any that an order of spins or orbitals brings, so the crystal may be unstable against one.", "The values with spin–orbit coupling rest on a further run, with no atom moved. All the others leave it out.", "The hull is built from a list of measured and predicted phases of these elements, in the same method. Most of those were relaxed by a learned potential and then loosely by DFT, which in a few left the potential's cell as it was.", "In our tests the cohesive energies of 22 transition metals missed by 0.4 eV per atom on average, and a compound carries its elements' errors in proportion.", "The states at the Fermi level are averaged over about 0.1 eV.", "A label such as V1 counts that element's sites, in the structure's order.", "The formation energy is relative to bcc Ta, bcc V, graphite and black As (not its usual form).", "Our list of phases has no other structure of this formula, so none was compared."], "values": {"formation_energy_eV_per_atom": -0.618, "energy_above_hull_meV_per_atom": 35, "cohesive_energy_eV_per_atom": 5.99, "band_gap_eV": 0.0, "states_at_fermi_level_per_eV_per_atom": 0.49, "unenhanced_sommerfeld_coefficient_mJ_per_K2_per_mol_of_atoms": 1.15, "density_g_per_cm3": 8.49, "volume_Å3_per_atom": 12.41, "magnetic_order": "none", "formation_energy_with_spin_orbit_eV_per_atom": -0.617, "band_gap_with_spin_orbit_eV": 0.0, "states_at_fermi_level_with_spin_orbit_per_eV_per_atom": 0.49, "dimensions_of_bonding": 3, "is_polar": true, "nearest_neighbours_Å": {"V–C": 2.09, "Ta–C": 2.18, "V–As": 2.53}, "neighbours": {"Ta": "3 C at 2.18 Å, 3 As at 2.65 Å, 3 V at 2.85 Å and 6 Ta at 3.18 Å [TaC₃As₃ octahedron, angles 74 to 96°]", "V1 and V2": "3 C at 2.09 Å, 3 As at 2.53 to 2.54 Å and 9 V (3 at 2.72 and 6 at 3.18 Å) [VC₃As₃ octahedron, angles 77 to 99°]", "V3": "3 C at 2.09 Å, 3 As at 2.54 Å, 3 Ta at 2.85 Å and 6 V at 3.18 Å [VC₃As₃ octahedron, angles 77 to 99°]", "C1": "6 V at 2.09 Å", "C2": "3 V at 2.09 Å and 3 Ta at 2.18 Å", "As1": "6 V at 2.54 Å", "As2": "3 V at 2.53 Å and 3 Ta at 2.65 Å"}, "lowest_mixture_of_other_formulas": [{"formula": "VAs", "space_group": "Cmcm", "share_of_atoms": 0.375, "formation_energy_eV_per_atom": -0.658, "structure_is_from": "the Materials Project"}, {"formula": "V6C5", "space_group": "P3_112", "share_of_atoms": 0.344, "formation_energy_eV_per_atom": -0.662, "structure_is_from": "the Materials Project"}, {"formula": "TaC", "space_group": "Fm-3m", "share_of_atoms": 0.188, "formation_energy_eV_per_atom": -0.688, "structure_is_from": "the Materials Project"}, {"formula": "TaAs2", "space_group": "C2/m", "share_of_atoms": 0.094, "formation_energy_eV_per_atom": -0.537, "structure_is_from": "the Materials Project"}], "energy_above_that_mixture_meV_per_atom": 35}, "structure": {"cell": {"a": 3.177, "c": 11.356}, "sites": [["Ta", "1a", 0, 0, 0], ["V", "1a", 0, 0, 0.3216], ["V", "1b", "1/3", "2/3", 0.4982], ["V", "1b", "1/3", "2/3", 0.808], ["C", "1c", "2/3", "1/3", 0.41], ["C", "1c", "2/3", "1/3", 0.8959], ["As", "1a", 0, 0, 0.6532], ["As", "1b", "1/3", "2/3", 0.1683]], "relaxed_in": "r²SCAN", "before_relaxation": {"source": "a calculated one from the Open Quantum Materials Database", "space_group": "P3m1", "cell": {"a": 3.172, "c": 11.492}, "sites": [["Ta", "1a", 0, 0, 0], ["V", "1a", 0, 0, 0.3226], ["V", "1b", "1/3", "2/3", 0.4977], ["V", "1b", "1/3", "2/3", 0.8087], ["C", "1c", "2/3", "1/3", 0.4104], ["C", "1c", "2/3", "1/3", 0.8959], ["As", "1a", 0, 0, 0.653], ["As", "1b", "1/3", "2/3", 0.1697]]}}, "notes_on_the_results": {"notes": ["Through its 3 C and 3 As, Ta shares a face with 1 V, edges with 6 Ta and 3 V, and corners with 9 V. Through its 3 C and 3 As, V1 shares a face with 1 Ta, edges with 9 V, and corners with 6 Ta and 3 V (V–C–V 180°). Through its 3 C and 3 As, V2 shares a face with 1 V, edges with 9 V, and corners with 9 V (V–C/As–V 138 to 180°). Through its 3 C and 3 As, V3 shares a face with 1 V, edges with 3 Ta and 6 V, and corners with 3 Ta and 6 V (V–As–V 138°).", "No lower state came from starting with parallel or opposed spins."]}, "run_times": {"relaxation_and_ground_state": ["The learned potential PET-OMat, first guess at the structure, which DFT may not use (8 atoms): 9 s on 4 vCPUs (AMD EPYC).", "r²SCAN single point, 9 runs (8 atoms): from 8 s (450 k-points, light settings) to 19 s (1,215 k-points) on 4 vCPUs (AMD EPYC), summing to 1.9 min.", "r²SCAN single point, 3 runs (16 atoms, spin-polarised, light settings): from 10 s (225 k-points) to 32 s (288 k-points) on 16 vCPUs (AMD EPYC), summing to 70 s.", "r²SCAN relaxation (8 atoms, 576 k-points, 6 steps): 10 s on 16 vCPUs (AMD EPYC).", "r²SCAN single point with band energies (8 atoms, 576 k-points, bands at 230 k-points): 11 s on 16 vCPUs (AMD EPYC).", "r²SCAN single point with density of states (8 atoms, 225 k-points, 1,800-point k-mesh for the density of states): 21 s on 4 vCPUs (AMD EPYC).", "r²SCAN+SOC single point with density of states (8 atoms, 225 k-points, 1,800-point k-mesh for the density of states): 17 s on 16 vCPUs (AMD EPYC).", "Together these used 39 vCPU-minutes."]}}